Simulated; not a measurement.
{"formula": "SrLa2ZrO6", "space_group": "R3", "property": "refractive index and optical absorption", "method": {"name": "r²SCAN by independent particles, moved to HSE06's gap, without excitons, local fields, phonons or spin–orbit coupling", "program": "dft", "known_error": "In our tests on 54 crystals with direct gaps over 1.2 eV, it missed the refractive index measured below the gap by 3% on average, while Abbe numbers were about a quarter too high, and absorption near the edge was often only half the measured."}, "notes": ["r²SCAN misplaces the f levels of La, so the transitions from or to them are unreliable.", "Coordinates of k are in the reciprocal axes of the conventional cell.", "The remaining notes are on the crystal's structure and ground state.", "The gap in r²SCAN is typically 20 to 30% too narrow, by our tests."], "structure": {"cell": {"a": 6.034, "c": 15.243}, "sites": [["Sr", "3a", 0, 0, 0], ["La", "3a", 0, 0, 0.2278], ["La", "3a", 0, 0, 0.7289], ["Zr", "3a", 0, 0, 0.5096], ["O", "9b", 0.0511, 0.3382, 0.1136], ["O", "9b", 0.0652, 0.6646, 0.271]], "relaxed_in": "r²SCAN", "starting_structure": "a calculated one from the Alexandria database"}, "values": {"refractive_index_at_long_wavelengths": 1.96, "electronic_permittivity": 3.85, "refractive_index_at_589_nm": 2.0, "refractive_index_at_589_nm_by_polarisation": {"across c": 2.01, "along c": 1.97}, "birefringence_at_long_wavelengths": 0.041, "birefringence_at_589_nm": 0.043, "abbe_number": 39, "onset_of_direct_absorption_at_1_per_μm_eV": 5.98, "onset_above_band_gap_eV": 0.31, "onset_of_direct_absorption_at_10_per_μm_eV": 6.15, "direct_absorption_at_589_nm_per_μm": 0, "efficiency_of_an_ideal_solar_cell_0.5_μm_thick_by_direct_absorption_percent": 0.0}, "ground_state": {"method": "r²SCAN", "program": "dft", "energy_above_hull_meV_per_atom": 67, "magnetic_order": "none"}, "notes_on_the_results": {"notes": ["Every transition is moved up by 1.06 eV, which makes the least direct gap 5.97 eV, as in HSE06. The band gap in HSE06 is 5.67 eV, and without phonons nothing is absorbed between the two.", "The transition across r²SCAN's least direct gap, at a point near k = (0.54, −0.47, 0.39), is weak: its Kane energy 2|p|²/m is 0.07 eV, as a mean over polarisations (0.09 across c and 0.01 along c). No transition at that point up to 3.0 eV higher has a mean Kane energy of 1 eV.", "The polarisations' onsets lie close together: their spread, from where one reaches 1 per μm to where all do, is 0.04 eV.", "Up to 13 eV, the mean ε₂, smoothed, has peaks of 5.7 at 7.0 eV and 5.0 at 10.0 eV.", "The onsets share the error of HSE06's gap. In our tests on crystals other than halides to which it gave 4 to 6 eV, HSE06 missed 14 measured band gaps by 0.4 eV on average, nearly always too narrow, and 28 edges of absorption by as much, either way."]}, "run_times": {"this_property": ["HSE06 single point with band energies (10 atoms, 3×3×3 k-mesh, bands at 7 k-points): 15 s on 16 vCPUs (AMD EPYC).", "r²SCAN single point with independent-particle optics, 2 runs (10 atoms, 5×5×5 k-mesh): 18 s (1 k-point for the optics, 55 empty bands) and 7.9 min (68 empty bands) on 4 vCPUs (AMD EPYC).", "Together these used 37 vCPU-minutes."]}}